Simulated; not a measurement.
{"guest": "Ga", "face": "ε-TaN(10-11)", "about": "Ga in place of N, from the face inwards. That bears on whether it gathers at the face of a growing film of TaN, or is buried in it. The face was cut from the crystal with a = 5.21, c = 2.91 Å, with N outermost.", "method": "Plane-wave PAW DFT in VASP 6.6.1, with its usual datasets at 450 eV. rev-vdW-DF2 made the structures, from the proposals of the learned potential PET-MAD. RPBE, BEEF-vdW and r²SCAN+rVV10 are single points on those, with all lengths scaled to each one's own lattice. The face is an ideal one, in a small cell with no other defect, and energies are electronic unless they say otherwise. The slab is Ta45N45, 11.6 Å thick with its lowest 33 atoms held, in a cell of 0.84 nm² by 25.2 Å. Its k-mesh is 2×2 shifted for structures and 4×4 shifted for energies, which are extrapolated from a Gaussian smearing of 0.2 eV, and have a dipole correction. The slab's runs have no spin, and each state was tested for a magnet from one start in rev-vdW-DF2. Against rev-vdW-DF2's, lengths are +0.8% in RPBE, +0.4% in BEEF-vdW, -0.2% in r²SCAN+rVV10. The guest is counted from GaH3 less 3/2 H2, in the gas, and the atom that it replaces from NH3 less 3/2 H2, in the gas, which needn't be in equilibrium with this compound.", "search": "One N atom was replaced in each of 4 of its planes. At each site, PET-MAD relaxed 32 starts up to 1.5 Å off the site, and DFT the lowest one or two that stayed within 2.4 Å of it and left the other atoms on theirs. Any structure in which whole planes of the film had slid was set aside, even if lower, since these values are for the unfaulted film. The guest may be lower between the atoms, on top of the face, or where a neighbour has filled the site, none of which is sought here, and nor is any barrier.", "known_errors": ["Our check against measurements, mostly quoted ones, had only lone atoms in pure metals, with no halogen and only two on a lattice site. It added the interstitials' zero-point energies. For the deepest H's energy against the enthalpy of solution in the bulk, in 14 cases (H), rev-vdW-DF2 was off by a mean 0.11 eV (24% of their mean size), and by 21% in the changes between them, which met our mark. The first figure is 42% in RPBE, 52% in BEEF-vdW and 23% in r²SCAN+rVV10. For the face's state against the deepest, beside the enthalpy of segregation, in 15 cases (C, S, Si and H), rev-vdW-DF2 was off by a mean 0.29 eV (23% of their mean size), and by 56% in the changes between them, which missed our mark. The first figure is 25% in RPBE, 25% in BEEF-vdW and 30% in r²SCAN+rVV10. Those on a lattice site were off by 0.70 eV (50%) and 0.75 eV (79%), against measurements that we had marked beforehand as weak.", "In random samples, the differences between a case's states and tops moved by a mean 0.01 eV (1% of their mean size) and at most 0.10 eV, in 174 cases, with two more k-points each way in rev-vdW-DF2. Lone atoms' formation energies then moved by a mean 0.01 eV (1% of their mean size) and at most 0.14 eV, in 171 cases. The Bader charges' grid wasn't tested.", "Our DFT code, a second code with its own datasets, differed on the energies between states and tops by a mean 0.02 eV (1% of their mean size) and at most 0.14 eV, in 122 cases, and in r²SCAN+rVV10 by a mean 0.02 eV (1% of their mean size) and at most 0.15 eV, in 122 cases. It didn't repeat the formation energies.", "On lattice sites, a larger slab moved those differences in rev-vdW-DF2 by a mean 0.11 eV (13% of their mean size) and at most 0.53 eV, in 18 cases, and the formation energies by a mean 0.09 eV (5% of their mean size) and at most 0.59 eV, in 20 cases.", "Between the atoms, a larger slab moved those differences in rev-vdW-DF2 by a mean 0.08 eV (4% of their mean size) and at most 0.37 eV, in 9 cases, and the formation energies by a mean 0.05 eV (4% of their mean size) and at most 0.20 eV, in 9 cases.", "With three times the starts, on the same potential, 1 of 119 states and 1 of 15 tops were new or over 0.05 eV lower."], "sites": [{"site_under_the_outermost_atoms_Å": 0.0, "the_guest_lies": "beside or over the vacancy, rather than in it", "formation_energy_eV": {"rev-vdW-DF2": 0.32, "RPBE": 0.25, "BEEF-vdW": 0.25, "r²SCAN+rVV10": 0.45, "range": "0.20 eV, 63% of their mean size", "signs": "agree"}, "energy_over_that_at_4.8_Å_eV": {"rev-vdW-DF2": -5.36, "RPBE": -5.13, "BEEF-vdW": -5.37, "r²SCAN+rVV10": -5.37, "range": "0.24 eV, 5% of their mean size", "signs": "agree"}, "in_rev-vdW-DF2": {"move_off_the_site_Å": 1.18, "height_over_the_clean_face's_outermost_atoms_Å": 1.15, "nearest_neighbours_Å": {"Ta": [2.66, 2.69, 3.01], "N": [3.17]}, "bader_charge_e": -0.33, "largest_move_of_a_film_atom_Å": 0.11, "it_and_its_neighbours_Å": "Ga 0.00 0.00 1.15; Ta 1.64 0.38 -0.91; Ta -0.29 -2.05 -0.57; Ta -1.72 0.34 -1.30; N -1.00 2.26 -0.85"}}, {"site_under_the_outermost_atoms_Å": 0.8, "the_guest_lies": "beside or over the vacancy, rather than in it", "formation_energy_eV": {"rev-vdW-DF2": -0.18, "RPBE": -0.3, "BEEF-vdW": -0.22, "r²SCAN+rVV10": -0.18, "range": "0.12 eV, 55% of their mean size", "signs": "agree"}, "energy_over_that_at_4.8_Å_eV": {"rev-vdW-DF2": -5.86, "RPBE": -5.68, "BEEF-vdW": -5.84, "r²SCAN+rVV10": -6.0, "range": "0.32 eV, 5% of their mean size", "signs": "agree"}, "in_rev-vdW-DF2": {"move_off_the_site_Å": 1.55, "height_over_the_clean_face's_outermost_atoms_Å": 0.61, "nearest_neighbours_Å": {"N": [2.16], "Ta": [2.65, 2.72, 2.83]}, "bader_charge_e": -0.16, "largest_move_of_a_film_atom_Å": 0.16, "it_and_its_neighbours_Å": "Ga 0.00 0.00 0.61; N 0.48 -2.02 0.01; Ta 1.45 1.92 -0.51; Ta -1.09 -1.56 -1.32; Ta -1.97 1.39 -0.87"}}, {"site_under_the_outermost_atoms_Å": 2.4, "the_guest_lies": "in the site", "formation_energy_eV": {"rev-vdW-DF2": 4.82, "RPBE": 4.63, "BEEF-vdW": 4.8, "r²SCAN+rVV10": 4.96, "range": "0.33 eV, 7% of their mean size", "signs": "agree"}, "energy_over_that_at_4.8_Å_eV": {"rev-vdW-DF2": -0.86, "RPBE": -0.75, "BEEF-vdW": -0.82, "r²SCAN+rVV10": -0.86, "range": "0.11 eV, 13% of their mean size", "signs": "agree"}, "in_rev-vdW-DF2": {"move_off_the_site_Å": 0.36, "height_over_the_clean_face's_outermost_atoms_Å": -2.1, "nearest_neighbours_Å": {"N": [2.32, 2.82], "Ta": [2.34, 2.38, 2.41, 2.49, 2.49, 2.83]}, "bader_charge_e": -0.49, "largest_move_of_a_film_atom_Å": 0.56, "it_and_its_neighbours_Å": "Ga 0.00 0.00 -2.10; N 0.48 0.78 0.04; Ta 1.75 0.54 -3.56; Ta 0.55 -1.24 -0.15; Ta -1.18 1.81 -1.04; Ta -1.89 0.30 -3.69; Ta -0.38 -2.36 -2.81; N -1.19 2.30 -3.24; Ta 2.11 1.53 -0.98"}}, {"site_under_the_outermost_atoms_Å": 4.8, "the_guest_lies": "in the site", "formation_energy_eV": {"rev-vdW-DF2": 5.67, "RPBE": 5.38, "BEEF-vdW": 5.62, "r²SCAN+rVV10": 5.82, "range": "0.44 eV, 8% of their mean size", "signs": "agree"}, "in_rev-vdW-DF2": {"move_off_the_site_Å": 0.18, "height_over_the_clean_face's_outermost_atoms_Å": -4.71, "nearest_neighbours_Å": {"Ta": [2.3, 2.37, 2.38, 2.4, 2.42]}, "bader_charge_e": -0.77, "largest_move_of_a_film_atom_Å": 0.35, "it_and_its_neighbours_Å": "Ga 0.00 0.00 -4.71; Ta 1.81 0.65 -5.97; Ta -1.03 1.81 -3.57; Ta 0.58 -1.04 -2.65; Ta -0.32 -2.31 -5.28; Ta -1.86 0.43 -6.19"}}], "doubts": ["Some of these results are doubtful; see the notes after them."], "notes_on_the_results": {"doubts": ["The state at 0.0 Å isn't the lowest that was found. A structure with the guest over 2.4 Å from the site lies 0.37 eV lower, in rev-vdW-DF2 on the structures' mesh, and such structures weren't sought for themselves."]}, "run_times": ["rev-vdW-DF2 single points on a crystal at several volumes in VASP (6 atoms): 472 s on 16 vCPUs (AMD EPYC).", "RPBE single points on a crystal at several volumes in VASP (6 atoms): 100 s on 16 vCPUs (AMD EPYC).", "BEEF-vdW single points on a crystal at several volumes in VASP (6 atoms): 478 s on 16 vCPUs (AMD EPYC).", "r²SCAN+rVV10 single points on a crystal at several volumes in VASP (6 atoms): 345 s on 16 vCPUs (Intel Xeon).", "a search with the learned potential PET-MAD, 5 runs (90 atoms): 60 to 126 s each on 16 vCPUs (AMD EPYC, Intel Xeon).", "rev-vdW-DF2 relaxation of a slab in VASP, with the learned potential PET-MAD choosing the steps, 8 runs (90 atoms): 673 to 973 s each on 16 vCPUs (AMD EPYC, Intel Xeon).", "rev-vdW-DF2 single point on a slab in VASP, with Bader's charges by critic2, 6 runs (90 atoms): 1,117 to 1,311 s each on 16 vCPUs (AMD EPYC, Intel Xeon).", "RPBE, BEEF-vdW and r²SCAN+rVV10 single points on a slab in VASP, 5 runs (90 atoms): 4,144 to 7,669 s each on 16 vCPUs (AMD EPYC, Intel Xeon).", "rev-vdW-DF2 test for spin in VASP, 5 runs (90 atoms): 1,243 to 1,696 s each on 16 vCPUs (AMD EPYC, Intel Xeon).", "rev-vdW-DF2 relaxation of a molecule, and its single points in four functionals, in VASP, 3 runs (2 to 4 atoms): 132 to 321 s each on 16 vCPUs (AMD EPYC, Intel Xeon)."]}